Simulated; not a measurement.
{"formula": "CuGaO2", "space_group": "P6_3/mmc", "property": "band gap under pressure", "method": {"name": "r²SCAN, from cells of slightly less and more volume with the shape and atoms relaxed, at 0 K", "program": "dft", "known_error": "In our tests of r²SCAN on nine mostly stiff crystals without moments, the gap's dE/d ln V was on average 1.0 eV from the measured one and its dE/dP 7 meV per GPa, though a soft crystal's error per GPa can be many times that."}, "notes": ["The remaining notes are on the crystal's structure and ground state.", "r²SCAN puts Cu's and Ag's filled d levels too high, so such a compound's gap is typically 0.8 to 1.5 eV too narrow, and can close."], "values": {"gap_slope_with_pressure_meV_per_GPa": 27.4, "gap_slope_with_log_volume_eV": -4.56, "least_direct_gap_slope_with_log_volume_eV": -5.39, "hydrostatic_bulk_modulus_GPa": 166}, "measured": ["Measured on CuGaO2 (delafossite, R-3m): bulk modulus 202 GPa (powder)."], "structure": {"cell": {"a": 2.966, "c": 11.432}, "sites": [["Cu", "2c", "1/3", "2/3", 0.25], ["Ga", "2a", 0, 0, 0], ["O", "4f", "1/3", "2/3", 0.0882]], "relaxed_in": "r²SCAN", "starting_structure": "a calculated one from the Alexandria database"}, "ground_state": {"method": "r²SCAN", "program": "dft", "energy_above_hull_meV_per_atom": 0, "band_gap_eV": 1.31, "magnetic_order": "none"}, "notes_on_the_results": {"notes": ["With 2% less and more volume (steps of 0.02 in ln V), and the shape and atoms relaxed, the pressure changes by +3.47 and −3.19 GPa, which is a bulk modulus of 166 GPa. Each 1% of volume changes a by 0.43% and c by 0.14%.", "The r²SCAN gap changes by +91 meV when squeezed and by −91 meV when stretched, so dE/d ln V is −4.56 eV and dE/dP is 27.4 meV per GPa.", "The least direct gap changes by +108 meV when squeezed and by −108 meV when stretched, so its dE/d ln V is −5.39 eV and its dE/dP is 32.4 meV per GPa."]}, "run_times": {"this_property": ["r²SCAN relaxation in a fixed cell, 5 runs (8 atoms, 676 k-points): from 9 s (1 step) to 18 s (3 steps) on 4 vCPUs (AMD EPYC), summing to 70 s.", "r²SCAN single point with band energies, 3 runs (8 atoms, 128 k-points, bands at 48 k-points): 7 s each on 4 vCPUs (AMD EPYC), summing to 21 s.", "Together these used 6.1 vCPU-minutes."]}}